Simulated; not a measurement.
{"formula": "CsAgAl2Br8", "space_group": "P-3", "property": "electric field gradients and quadrupole couplings", "method": {"name": "r²SCAN+rVV10", "program": "dft", "known_error": "In our tests on 74 crystals, 83 quadrupole couplings of various elements lay typically 10% from the measured ones, and within 25% four times in five, though small ones can be far off."}, "notes": ["The gradients are for atoms at rest. Vzz is the tensor's principal value of largest size. A coupling is the size of eQVzz/h, for the isotope's tabulated quadrupole moment Q (Stone, IAEA, INDC(NDS)-0833, 2021). A site's number counts its element's sites in the structure's order.", "The remaining notes are on the crystal's structure and ground state.", "r²SCAN+rVV10 puts Cu's and Ag's filled d levels too high, so such a compound's gap is typically 1 to 2 eV too narrow, and can close."], "structure": {"cell": {"a": 6.715, "c": 9.66}, "sites": [["Cs", "1a", 0, 0, 0], ["Ag", "1b", 0, 0, 0.5], ["Al", "2d", "1/3", "2/3", 0.2511], ["Br", "2d", "1/3", "2/3", 0.0123], ["Br", "6g", 0.0009, 0.3427, 0.3245]], "relaxed_in": "r²SCAN+rVV10", "starting_structure": "a calculated one from the Alexandria database"}, "values": {"sites": {"Cs": {"Vzz_1e21_V_per_m2": 0.83, "asymmetry": 0.0, "isotope": "133Cs", "quadrupole_coupling_size_MHz": 0.069, "highest_NQR_line_MHz": 0.015}, "Ag": {"Vzz_1e21_V_per_m2": -0.63, "asymmetry": 0.0}, "Al": {"Vzz_1e21_V_per_m2": -0.047, "asymmetry": 0.0, "isotope": "27Al", "quadrupole_coupling_size_MHz": 0.167, "highest_NQR_line_MHz": 0.05}, "Br1": {"Vzz_1e21_V_per_m2": 26.4, "asymmetry": 0.0, "Vzz_axis": "along c (towards a neighbouring Al)", "isotope": "79Br", "quadrupole_coupling_size_MHz": 197, "highest_NQR_line_MHz": 98.6}, "Br2": {"Vzz_1e21_V_per_m2": 27.1, "asymmetry": 0.26, "Vzz_axis": "towards a neighbouring Al", "isotope": "79Br", "quadrupole_coupling_size_MHz": 202, "highest_NQR_line_MHz": 102}}}, "ground_state": {"method": "r²SCAN+rVV10", "program": "dft", "energy_above_hull_meV_per_atom": 0, "magnetic_order": "none"}, "notes_on_the_results": {"notes": ["By Löwdin's projections, Br1's p orbital along the axis of Vzz holds 1.63 electrons, and the two across it 1.86 each on average; Br2's p orbital along the axis of Vzz holds 1.63 electrons, and the two across it 1.88 each on average. These counts move charge from anions to cations, so they compare only between sites with like neighbours, and to about 0.03 electron. In our tests such counts followed large changes of a gradient, but not always those of about 10%."]}, "run_times": {"this_property": ["r²SCAN+rVV10 single point with electric field gradients (12 atoms, 150 k-points): 10 s on 16 vCPUs (Intel Xeon).", "r²SCAN+rVV10 single point (12 atoms, 150 k-points): 13 s on 16 vCPUs (Intel Xeon).", "Together these used 6.1 vCPU-minutes."]}}